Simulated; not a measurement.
{"formula": "Fr2KI3", "space_group": "P-3m1", "property": "band gap", "method": {"name": "HSE06, without phonons or spin–orbit coupling, but for the values that name the coupling", "program": "dft"}, "notes": ["The change that spin–orbit coupling makes to the gap is from HSE06 made self-consistent with it.", "The remaining notes are on the crystal's structure and ground state.", "Nearly all the compounds of Fr from which the hull is built are copies of like elements' compounds, so a missing competing phase is likelier than usual."], "values": {"band_gap_eV": 4.59, "gap_type": "direct", "valence_top_at": "Γ", "conduction_bottom_at": "Γ", "least_direct_gap_eV": 4.59, "band_gap_with_spin_orbit_eV": 4.23, "least_direct_gap_with_spin_orbit_eV": 4.23}, "structure": {"cell": {"a": 5.276, "c": 13.342}, "sites": [["Fr", "2d", "1/3", "2/3", 0.3196], ["K", "1a", 0, 0, 0], ["I", "1b", 0, 0, 0.5], ["I", "2d", "1/3", "2/3", 0.8612]], "relaxed_in": "r²SCAN+rVV10", "starting_structure": "a guess, made by putting other elements into another crystal's structure, with its cell estimated from like compounds, by learned potentials and a fit to DFT's volumes"}, "ground_state": {"method": "r²SCAN+rVV10", "program": "dft", "energy_above_hull_meV_per_atom": 47, "band_gap_eV": 4.07, "band_gap_with_spin_orbit_eV": 3.74, "magnetic_order": "none"}, "notes_on_the_results": {"on_the_method": {"known_error": "In our tests on ten ionic halides to which it gave 4 to 6 eV, HSE06 was 1.1 to 2.6 eV narrower than the measured band gap."}}, "run_times": {"this_property": ["HSE06 single point with band energies (6 atoms, 36 k-points, bands at 3 k-points): 22 s on 16 vCPUs (Intel Xeon).", "HSE06 single point (6 atoms, 36 k-points): 7 s on 16 vCPUs (Intel Xeon).", "HSE06+SOC single point (6 atoms, 36 k-points): 20 min on 32 vCPUs (Intel Xeon).", "Together these used 11 vCPU-hours."]}}